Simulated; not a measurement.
{"formula": "Ba4RhO2", "space_group": "Cmcm", "property": "relaxed structure and formation energy", "method": {"name": "r²SCAN+rVV10", "program": "dft"}, "notes": ["A learned potential took the relaxation's first steps, and DFT finished it. No distortion of lower symmetry was looked for, except any that an order of spins or orbitals brings, so the crystal may be unstable against one.", "The hull is built from a list of measured and predicted phases of these elements, in the same method. Most of those were relaxed by a learned potential and then loosely by DFT, which in a few left the potential's cell as it was.", "In our tests the cohesive energies of 22 transition metals missed by 0.4 eV per atom on average, and a compound carries its elements' errors in proportion.", "The states at the Fermi level are averaged over about 0.1 eV.", "A label such as Ba1 counts that element's sites, in the structure's order.", "The formation energy is relative to bcc Ba, fcc Rh and O₂ molecules.", "Our list of phases has no other structure of this formula, so none was compared."], "values": {"formation_energy_eV_per_atom": -1.607, "energy_above_hull_meV_per_atom": 92, "cohesive_energy_eV_per_atom": 4.52, "band_gap_eV": 0.0, "states_at_fermi_level_per_eV_per_atom": 0.41, "unenhanced_sommerfeld_coefficient_mJ_per_K2_per_mol_of_atoms": 0.97, "density_g_per_cm3": 6.3, "volume_Å3_per_atom": 25.76, "magnetic_order": "none", "dimensions_of_bonding": 3, "is_polar": false, "nearest_neighbours_Å": {"Ba–O": 2.53, "Ba–Rh": 3.0}, "neighbours": {"Ba1": "4 O at 2.78 Å and 2 Rh at 3.58 Å [BaO₄ square, angles 85 to 95°]", "Ba2": "2 O at 2.75 Å and 2 Rh at 3.00 Å", "Ba3": "3 O (1 at 2.53 and 2 at 2.91 Å) and 2 Rh at 3.19 Å [BaO₃, with angles of 89 and 95°]", "Rh": "8 Ba (2 at 3.00, 4 at 3.19 and 2 at 3.58 Å)", "O": "6 Ba at 2.53 to 2.91 Å [OBa₆ octahedron, uneven bonds, angles 85 to 95°]"}, "shortest_distances_of_other_pairs_Å": {"Ba–Ba": 3.65}, "lowest_mixture_of_other_formulas": [{"formula": "BaO", "space_group": "Fm-3m", "share_of_atoms": 0.571, "formation_energy_eV_per_atom": -2.831, "structure_is_from": "the Materials Project"}, {"formula": "Ba3Rh", "space_group": "C2/m", "share_of_atoms": 0.327, "formation_energy_eV_per_atom": -0.191, "structure_is_by_analogy": true}, {"formula": "Ba2Rh3", "space_group": "Cmce", "share_of_atoms": 0.102, "formation_energy_eV_per_atom": -0.186, "structure_is_from": "OQMD"}], "energy_above_that_mixture_meV_per_atom": 92}, "structure": {"cell": {"a": 4.1, "b": 13.259, "c": 13.271}, "sites": [["Ba", "4a", 0, 0, 0], ["Ba", "4c", 0, 0.4358, 0.25], ["Ba", "8f", 0, 0.2756, 0.6124], ["Rh", "4c", 0, 0.1011, 0.25], ["O", "8f", 0, 0.3692, 0.054]], "relaxed_in": "r²SCAN+rVV10", "before_relaxation": {"source": "a calculated one from the Alexandria database", "space_group": "Cmcm", "cell": {"a": 4.168, "b": 13.635, "c": 13.629}, "sites": [["Ba", "4a", 0, 0, 0], ["Ba", "4c", 0, 0.4361, 0.25], ["Ba", "8f", 0, 0.2764, 0.6114], ["Rh", "4c", 0, 0.1015, 0.25], ["O", "8f", 0, 0.3688, 0.0539]]}}, "notes_on_the_results": {"notes": ["Through its 4 O, Ba1 shares edges with 4 Ba, and corners with 12 Ba (Ba–O–Ba 92 to 177°). Through its 2 O, Ba2 shares corners with 10 Ba (Ba–O–Ba 88 to 169°). Through its 3 O, Ba3 shares edges with 3 Ba, and corners with 9 Ba (Ba–O–Ba 88 to 177°). That count leaves out Rh.", "No moments survive from a start with parallel spins. The first, coarse run had moments, which died in the relaxation."], "on_the_method": {"known_error": "On compounds with a large volume per atom in our tests, it missed measured formation enthalpies by 0.06 eV per atom and volumes by 1.7% on average. Its competing phases and elements may have used any of our builds. Put on one zero, their energies agreed within 0.13 meV per atom in nine of ten, but about one magnetic run in fifty ended in another state."}}, "run_times": {"relaxation_and_ground_state": ["The learned potential PET-MAD, first guess at the structure, which DFT may not use (14 atoms): 12 s on 4 vCPUs (AMD EPYC).", "r²SCAN+rVV10 single point, 2 runs (14 atoms): 17 s (96 k-points, light settings) and 30 s (24 k-points, spin-polarised) on 4 vCPUs (Intel Xeon).", "r²SCAN+rVV10 single point, 2 runs (14 atoms): 9 s (96 k-points, spin-polarised, light settings) and 19 s (288 k-points) on 16 vCPUs.", "r²SCAN+rVV10 relaxation, 3 runs (14 atoms): from 26 s (288 k-points, 5 steps) to 52 s (108 k-points, spin-polarised, 8 steps) on 16 vCPUs, summing to 1.9 min.", "r²SCAN+rVV10 single point with band energies (14 atoms, 180 k-points, bands at 124 k-points): 16 s on 16 vCPUs (AMD EPYC).", "Together these used 47 vCPU-minutes."]}}